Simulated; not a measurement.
{"formula": "DyVO4", "space_group": "I4_1/a", "property": "band gap", "method": {"name": "HSE06, without phonons or spin–orbit coupling", "program": "our DFT code"}, "notes": ["Real 4f levels can lie within the gap, and absorb light below it.", "The remaining notes are on the crystal's structure and ground state.", "Dy is calculated as trivalent, with its 4f electrons held in the core, so their moment and levels are left out. Its PAW file is pslibrary's, regenerated with an added f projector that was set by agreement with VASP."], "values": {"band_gap_eV": 4.36, "gap_type": "direct", "valence_top_at": "Γ", "conduction_bottom_at": "Γ", "least_direct_gap_eV": 4.36}, "measured": ["Measured on DyVO4 (I41/amd): band gap 3.72 eV (powder, diffuse reflectance).", "Measured on DyVO4 (I41/amd): band gap 3.65 eV (powder, diffuse reflectance).", "Measured on DyVO4 (I41/amd): optical gap 3.72 eV (roughly, at an unstated temperature, by diffuse reflectance, on a polycrystal)."], "structure": {"origin_choice": 2, "cell": {"a": 5.02, "c": 11.179}, "sites": [["Dy", "4a", 0, 0.25, 0.125], ["V", "4b", 0, 0.25, 0.625], ["O", "16f", 0.145, 0.0039, 0.2945]], "relaxed_in": "r²SCAN", "starting_structure": "a calculated one from the Open Quantum Materials Database"}, "ground_state": {"method": "r²SCAN", "program": "our DFT code", "energy_above_hull_meV_per_atom": 22, "band_gap_eV": 3.14, "magnetic_order_without_4f_moments": "none"}, "notes_on_the_results": {"notes": ["The remaining notes are on the crystal's structure and ground state.", "The crystal lies 22 meV per atom above another structure of this formula, a measured one (COD 1526060) in space group I4_1/amd."], "on_the_method": {"known_error": "In our tests on 35 oxides of early transition metals to which it gave over 4 eV, HSE06's gap was always wider than the measured one, mostly an edge of absorption, by 1.0 eV on average."}}, "run_times": {"this_property": ["Our DFT code, HSE06 single point with band energies (12 atoms, 32 k-points, bands at 4 k-points): 33 s on 16 vCPUs (Intel Xeon)."]}}